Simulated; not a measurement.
{"formula": "BaAg2SiS4", "space_group": "I222", "property": "orbital make-up of the electronic states", "method": {"name": "r²SCAN, with Löwdin's projections of the states", "program": "our DFT code", "known_error": "In our tests on 61 crystals, our DFT code and VASP agreed within 0.05 eV on a centre and 1 point on a share nine times in ten, but another choice of orbitals often changes a share by 10 to 60% of itself, and typically moves a centre by 0.1 eV, or by 0.3 for an early metal's d and 0.7 for a metal's p."}, "notes": ["Our DFT code projects the states on free atoms' orbitals, made orthogonal by Löwdin's method, and our own script averages over energy, so counts and shares are approximate.", "A shell's centre is the mean energy of the middle 80% of its filled states, over all its element's atoms, and its marks are the means around their 10% and 90% points. Its count includes its share of the bonds, so a formally empty shell has one too.", "Energies are from the valence-band top, and states are counted down to −12 eV, or −17 for Ba 5p, Si 3p and S 3p. A shell may have gaps between its marks, so its centre is a mean and needn't be a level. Weight in a distant band can pull a mark far out, and the centre too.", "The shares of the highest filled and the lowest empty state are means over any states that are degenerate with them. Those within 0.3 eV can differ, since a flatter band nearby can outweigh that state.", "The empty d shell of Ba is projected on for the shares, and not for the counts.", "The d shell of Ba is wide enough to take in part of the neighbours' states, so its weight in the filled states can be too high.", "These states are calculated without spin–orbit coupling, which would split Ba 5p.", "The remaining notes are on the crystal's structure and ground state.", "r²SCAN puts Cu's and Ag's filled d levels too high, so such a compound's gap is typically 0.6 to 1.1 eV too narrow, and can close."], "caution": "Some of these results are doubtful; see the notes after them.", "values": {"filled_shells": {"Ag 4d": {"electrons_per_atom": 9.8, "centre_eV": -4.04, "lower_mark_eV": -5.2, "upper_mark_eV": -2.4}, "Ba 5p": {"electrons_per_atom": 6.0, "centre_eV": -13.41, "lower_mark_eV": -14.1, "upper_mark_eV": -12.9}, "Si 3p": {"electrons_per_atom": 2.2, "centre_eV": null, "lower_mark_eV": null, "upper_mark_eV": -3.6}, "S 3p": {"electrons_per_atom": 4.9, "centre_eV": -3.66, "lower_mark_eV": -6.3, "upper_mark_eV": -1.6}}, "shares_within_0.3_eV_of_the_valence_band_top_percent": {"S 3p": 68, "Ag 4d": 27, "Si 3p": 1, "the rest": 4}, "shares_within_0.3_eV_of_the_conduction_band_bottom_percent": {"S 3p": 9, "Ba 5d": 4, "Ag 4d": 3, "the rest": 83}, "shares_of_the_highest_filled_state_percent": {"S 3p": 70, "Ag 4d": 27, "the rest": 3}, "shares_of_the_lowest_empty_state_percent": {"S 3p": 5, "Ag 4d": 4, "Ba 5d": 3, "the rest": 88}}, "structure": {"cell": {"a": 6.692, "b": 6.915, "c": 8.014}, "sites": [["Ag", "4i", 0, 0, 0.2962], ["Ba", "2b", 0.5, 0, 0], ["Si", "2d", 0, 0.5, 0], ["S", "8k", 0.1831, 0.3179, 0.151]], "relaxed_in": "r²SCAN", "starting_structure": "a calculated one, made by putting other elements into a structure from the Materials Project or the Crystallography Open Database and relaxing it with the learned potential PET-OMat"}, "ground_state": {"method": "r²SCAN", "program": "our DFT code", "energy_above_hull_meV_per_atom": 0, "magnetic_order": "none"}, "notes_on_the_results": {"notes": ["Part of Si 3p lies far down, among the s bands, which pull its lower mark down to −14.0 eV, and can pull its centre too, which comes out at −8.05 eV, so neither is given as a value.", "The highest energy at which Ba 5p holds most of the states is −12.69 eV, and the next band begins 4.50 eV above that.", "The rest of the states lies in shells that aren't named, such as most elements' outer s, or in no orbital, as between the atoms. At the conduction-band bottom it is so large that the named shells are a poor description. Most metals' empty p shells aren't projected on, so their neighbours' counts and shares take in part of that weight."]}, "run_times": {"this_property": ["Our DFT code, r²SCAN single point with density of states, 2 runs (8 atoms, 5×5×5 k-mesh, 12×12×12 k-mesh for the density of states): 22 to 23 s each on 16 vCPUs (AMD EPYC).", "Of these, the runs added for the analysis of the shells (methods run: r²SCAN) used 6.1 vCPU-minutes.", "Of these, the runs added for the analysis of the band edges (methods run: r²SCAN) used 5.9 vCPU-minutes.", "A calculation may also rest on runs that weren't added for it."]}}